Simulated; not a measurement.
{"formula": "SrLa4Y3Se8", "space_group": "R-3m", "property": "orbital make-up of the electronic states", "method": {"name": "r²SCAN+rVV10, with Löwdin's projections of the states", "program": "our DFT code", "known_error": "In our tests on 61 crystals, our DFT code and VASP agreed within 0.05 eV on a centre and 1 point on a share nine times in ten, but another choice of orbitals often changes a share by 10 to 60% of itself, and typically moves a centre by 0.1 eV, or by 0.3 for an early metal's d and 0.7 for a metal's p."}, "notes": ["Our DFT code projects the states on free atoms' orbitals, made orthogonal by Löwdin's method, and our own script averages over energy, so counts and shares are approximate.", "A shell's centre is the mean energy of the middle 80% of its filled states, over all its element's atoms, and its marks are the means around their 10% and 90% points. Its count includes its share of the bonds, so a formally empty shell has one too.", "Energies are from the Fermi level, and states are counted down to −12 eV, or −17 for La 5d, Y 4d and Se 4p. A shell may have gaps between its marks, so its centre is a mean and needn't be a level. Weight in a distant band can pull a mark far out, and the centre too.", "Densities of states are of both spins, and are converged to about 5%, except beside narrow peaks and in dips. Those at the Fermi level are averaged over about 0.1 eV, so beside a steep edge they take in its tail.", "The rest of the states lies in shells that aren't named, such as most elements' outer s, or in no orbital, as between the atoms. Most metals' empty p shells aren't projected on, so their neighbours' counts and shares take in part of that weight.", "The empty d shell of Sr is projected on for the shares, and not for the counts.", "The d shells of Sr, La and Y are wide enough to take in part of the neighbours' states, so their weight in the filled states and at the Fermi level can be too high.", "The f shell of La is empty in the free atom, so its count is mixed in from other states, and its weight in the filled states and at the Fermi level depends much on the projection.", "These states are calculated without spin–orbit coupling, which would split Se 4p."], "values": {"filled_shells": {"La 5d": {"electrons_per_atom": 2.2, "centre_eV": null, "lower_mark_eV": null, "upper_mark_eV": -0.3}, "La 4f": {"electrons_per_atom": 0.2, "centre_eV": -2.32, "lower_mark_eV": -5.0, "upper_mark_eV": -0.1}, "Y 4d": {"electrons_per_atom": 2.1, "centre_eV": null, "lower_mark_eV": null, "upper_mark_eV": -0.3}, "Se 4p": {"electrons_per_atom": 4.6, "centre_eV": -4.7, "lower_mark_eV": -5.8, "upper_mark_eV": -3.9}}, "states_at_the_fermi_level_per_eV_per_atom": 0.55, "mean_states_per_eV_per_atom_in_ranges_from_the_fermi_level": {"−1.5 to 0 eV": 0.28, "−0.3 to 0 eV": 0.43, "0 to 0.3 eV": 0.56, "0 to 1.5 eV": 1.17}, "shares_at_the_fermi_level_percent": {"La 5d": 47, "Y 4d": 26, "La 4f": 10, "Se 4p": 7, "Sr 4d": 4, "the rest": 6}, "states_at_the_fermi_level_per_eV_per_atom_of_its_element": {"Sr 4d": 0.33, "La 5d": 1.04, "La 4f": 0.23, "Y 4d": 0.77, "Se 4p": 0.073}}, "structure": {"cell": {"a": 8.393, "c": 20.836}, "sites": [["Sr", "3a", 0, 0, 0], ["La", "3b", 0, 0, 0.5], ["La", "9d", 0.5, 0, 0.5], ["Y", "9e", 0.5, 0, 0], ["Se", "6c", 0, 0, 0.2564], ["Se", "18h", 0.1626, 0.8374, 0.5881]], "relaxed_in": "r²SCAN+rVV10", "starting_structure": "a calculated one from the Alexandria database"}, "ground_state": {"method": "r²SCAN+rVV10", "program": "our DFT code", "energy_above_hull_meV_per_atom": 26, "magnetic_order": "none"}, "notes_on_the_results": {"notes": ["Part of La 5d lies far down, among the s bands, which pull its lower mark down to −9.7 eV, and can pull its centre too, which comes out at −3.32 eV, so neither is given as a value.", "Part of Y 4d lies far down, among the s bands, which pull its lower mark down to −10.1 eV, and can pull its centre too, which comes out at −3.66 eV, so neither is given as a value.", "Within 1.5 eV of the Fermi level the density of states, per eV and atom and averaged over about 0.1 eV, is highest (4.34) at the upper end of that range. Within 1.5 eV of the Fermi level it is lowest (0.10) at the lower end of that range."]}, "run_times": {"this_property": ["Our DFT code, r²SCAN+rVV10 single point with density of states, 2 runs (16 atoms, 5×5×5 k-mesh, 10×10×10 k-mesh for the density of states): 31 to 38 s each on 16 vCPUs (AMD EPYC).", "Of these, the runs added for the analysis of the shells (methods run: r²SCAN+rVV10) used 8.3 vCPU-minutes.", "Of these, the runs added for the analysis of the Fermi level (methods run: r²SCAN+rVV10) used 10 vCPU-minutes.", "A calculation may also rest on runs that weren't added for it."]}}